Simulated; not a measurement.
{"material": "amorphous Ga₃₉Ta₃₃Hf₂₈ oxide", "nominal_atomic_percent": {"Ga": 13.13, "Hf": 9.43, "O": 66.33, "Ta": 11.11}, "how_its_cells_were_made": "The learned potential PET-MAD-S 1.6 cooled 6 melts of about 99 atoms (starting temperature 4400 to 4500 K) at 96 to 99 K/ps, with its pressure corrected to DFT's, to 45% of their starting temperature, and then to 300 K in a few ps. VASP, in r²SCAN+rVV10 without spin, then relaxed each glass's atoms and volume at 0 K. Springs kept the hot anions from pairing. So fast a quench leaves more disorder than a real glass has, and the composition may really crystallise or unmix.", "cell": "Number 1 of 6. One cell's values scatter about the glass's.", "atoms_in_the_cell": {"Ga": 13, "Hf": 9, "O": 65, "Ta": 11}, "structure": {"method": "A learned potential's quench, last relaxed in r²SCAN+rVV10 by our DFT code.", "cubic_cell_side_angstrom": 10.943, "positions_angstrom": {"Ga": [[7.24, 1.61, 8.5], [10.5, 0.12, 1.49], [5.31, 3.18, 3.93], [2.52, 3.1, 5.55], [9.81, 9.72, 9.62], [7.84, 1.66, 3.83], [8.59, 7.97, 6.62], [10.53, 7.94, 1.31], [7.03, 9.58, 8.17], [1.33, 5.26, 8.13], [1.69, 10.14, 3.05], [3.78, 7.89, 6.37], [0.57, 8.25, 5.53]], "Hf": [[4.66, 4.21, 7.32], [7.96, 4.65, 7.64], [5.09, 0.24, 2.61], [8.12, 9.03, 3.19], [2.84, 2.27, 1.55], [5.83, 3.75, 10.3], [4.8, 7.18, 9.97], [8.05, 6.92, 9.99], [10.02, 10.92, 5.1]], "O": [[0.51, 10.08, 6.39], [0.63, 3.0, 5.6], [1.96, 9.05, 4.49], [3.35, 8.6, 10.38], [9.53, 10.51, 2.98], [9.21, 4.19, 5.93], [6.54, 8.18, 9.29], [10.73, 4.39, 3.37], [2.75, 10.31, 8.02], [6.35, 6.82, 0.37], [2.72, 1.32, 6.05], [8.17, 6.67, 5.29], [4.18, 9.68, 5.87], [6.47, 4.17, 1.15], [5.56, 5.01, 3.45], [6.83, 8.78, 6.41], [4.28, 3.58, 5.4], [4.68, 2.28, 2.44], [5.19, 0.95, 4.61], [8.74, 2.77, 8.22], [0.96, 2.09, 8.29], [6.01, 9.67, 3.66], [0.85, 0.51, 4.16], [6.79, 7.28, 3.13], [8.17, 5.08, 3.36], [6.31, 3.25, 8.09], [9.72, 1.15, 6.64], [7.49, 10.83, 9.46], [6.95, 2.94, 4.63], [0.86, 6.69, 1.09], [6.44, 0.35, 7.25], [4.79, 5.26, 9.09], [0.0, 6.54, 5.33], [8.92, 9.27, 8.04], [6.33, 5.23, 6.46], [4.63, 6.94, 5.15], [1.68, 6.65, 9.3], [1.96, 7.98, 6.86], [7.19, 1.11, 2.19], [8.58, 6.62, 7.96], [9.62, 1.9, 4.06], [4.09, 7.75, 8.14], [7.69, 9.5, 1.31], [8.72, 5.92, 0.75], [10.6, 4.58, 8.0], [5.46, 10.79, 0.66], [6.85, 2.03, 10.36], [1.91, 4.05, 1.38], [9.55, 8.17, 10.66], [3.91, 2.48, 8.21], [7.45, 5.0, 9.56], [0.49, 1.72, 1.83], [2.59, 4.61, 6.96], [9.58, 8.88, 5.24], [9.49, 7.65, 2.77], [0.66, 9.55, 1.61], [3.71, 6.13, 0.47], [1.8, 4.19, 9.69], [7.85, 10.93, 4.83], [0.65, 9.41, 9.41], [3.94, 3.06, 10.84], [9.48, 0.14, 10.92], [3.11, 0.17, 2.41], [2.23, 1.23, 10.81], [2.28, 2.8, 3.64]], "Ta": [[6.01, 10.48, 5.51], [6.25, 6.2, 4.68], [2.01, 5.54, 0.26], [0.37, 2.61, 3.52], [9.61, 5.42, 4.58], [7.27, 0.21, 0.44], [2.52, 2.42, 9.42], [2.36, 10.52, 6.2], [10.49, 2.76, 7.23], [7.23, 5.74, 1.8], [2.22, 8.62, 8.92]]}}, "density": {"method": "The volume that VASP's r²SCAN+rVV10 gave after the learned potential's quench.", "known_error": "It was 4% from the measured density (root mean square) in 45 oxide glasses and dense films.", "g_per_cm3": 7.02}, "thermal_conductivity": {"method": "Calculated by the harmonic theory of Allen and Feldman, in r²SCAN+rVV10 without spin, by our plane-wave PAW DFT code. That relaxed the cell's atoms again at its volume, to 0.003 eV/Å, and found its force constants by perturbation theory, at 500 eV and Γ. They were interpolated to 4×4×4 wavevectors, with the long-ranged forces of the Born charges. A mode's diffusivity sums its couplings to the others by the heat flux, and we gave that sum's delta function a Gaussian's standard deviation of 1.1 meV, which is four spacings of the lower half of the modes. The modes have Bose–Einstein statistics, and the structure is frozen at every temperature. Anharmonicity, the long free paths of sound waves, any electrons' heat and a film's interfaces are left out.", "known_error": "It usually reads low, and it failed its check on films. For about 55 bulk oxide glasses at room temperature, it gave a median 0.8 of the measured value, and 0.65 to 1.1 for eight in ten. About a quarter of those were measured as diffusivities, which we multiplied by our own heat capacities. For 19 oxide and nitride films the median was 0.8 too, but that range was 0.5 to 1.6, and it predicted the changes between one laboratory's films no better than assuming none. In–Zn and In–Ga–Zn oxides read 0.45 to 0.75, and no oxide of Hf or Zr could be checked. Other temperatures are nearly unchecked, and the cold values can be much lower still, as Si₃N₄'s was at 100 K.", "cautions": ["Some of these results are doubtful; see the notes after them."], "at_300_k_w_per_m_k": 0.709, "along_x_y_and_z_at_300_k_w_per_m_k": [0.761, 0.63, 0.737], "by_temperature_w_per_m_k": {"100 K": 0.369, "150 K": 0.495, "200 K": 0.589, "250 K": 0.658, "300 K": 0.709, "400 K": 0.775, "500 K": 0.813, "600 K": 0.836}, "notes_on_the_results": {"cautions": ["In this cell, some interpolated modes away from Γ are imaginary, and are left out."]}}, "dielectric_response": {"method": "Perturbation theory in r²SCAN+rVV10 by our DFT code, on a shifted 2×2×2 mesh, with the ions' part from the harmonic modes at Γ. One soft mode can dominate that part in a cell.", "known_error": "These weren't themselves checked against measurements. In 356 oxide cells both constants were a median 2% above those of a method in VASP, whose static constant erred by about 25% against measured oxides. That one was 1.6 to 1.8 times too high for five of nine films with much La or Zr, and only 0.4 to 0.6 of the four highest measured constants, those of Nb₂O₅, SrTa₂O₆, LaLuO₃ and a bismuth borate.", "electronic_dielectric_constant": 3.83, "static_dielectric_constant": 18.0, "mean_born_charges_e": {"Ga": 3.14, "Hf": 4.85, "O": -2.25, "Ta": 5.63}}, "run_times": ["r²SCAN+rVV10 relaxation, perturbation theory with a field and Allen–Feldman sums in our DFT code (98 atoms): 638 s on 16 vCPUs (AMD EPYC)."]}